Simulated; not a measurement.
{"formula": "La2Mg2Sn3", "space_group": "C2/m", "property": "Mössbauer parameters", "of": {"nucleus": "119Sn"}, "method": {"name": "r²SCAN", "program": "dft", "known_error": "In our tests its isomer shifts missed 27 measured ones by 0.12 mm/s on average, and its splittings were typically a quarter off, and too large for tin(II)."}, "notes": ["The parameters are for atoms at rest. Velocities are for the γ ray of 23.87 keV. The splitting has the sign of eQVzz, for the excited level's tabulated quadrupole moment Q of −132 mb (Stone, IAEA, INDC(NDS)-0833, 2021). A site's number counts its element's sites in the structure's order.", "The isomer shift is against CaSnO₃ or SnO₂, from the density at the nucleus by a straight line that is fitted to the measured shifts of 27 sites. How well it ranks similar crystals hasn't been tested.", "Spin–orbit coupling is left out, which can move the gradients at and beside Sn. In our tests it moved some heavy elements' by next to nothing, and Bi's in Bi₂Se₃ by over half.", "Where the asymmetry is near 1, the signs and Vzz's axis say little."], "values": {"sites": {"Sn1": {"isomer_shift_mm_per_s": 1.94, "quadrupole_splitting_mm_per_s": -0.59, "Vzz_1e21_V_per_m2": 6.84, "asymmetry": 0.51, "Vzz_axis": "at 59° to its shortest bond (to Mg)"}, "Sn2": {"isomer_shift_mm_per_s": 1.98, "quadrupole_splitting_mm_per_s": 0.34, "Vzz_1e21_V_per_m2": -3.81, "asymmetry": 0.63, "Vzz_axis": "at 70° to its shortest bond (to Mg)"}, "Sn3": {"isomer_shift_mm_per_s": 2.02, "quadrupole_splitting_mm_per_s": 0.85, "Vzz_1e21_V_per_m2": -9.27, "asymmetry": 0.81, "Vzz_axis": "along b"}}, "mean_isomer_shift_mm_per_s": 1.98}, "structure": {"cell": {"a": 16.951, "b": 4.724, "c": 13.136, "beta": 126.36}, "sites": [["La", "4i", 0.1004, 0, 0.441], ["La", "4i", 0.2336, 0, 0.8339], ["Mg", "4i", 0.0894, 0, 0.1587], ["Mg", "4i", 0.4552, 0, 0.1783], ["Sn", "4i", 0.1258, 0, 0.9713], ["Sn", "4i", 0.3329, 0, 0.6769], ["Sn", "4i", 0.4162, 0, 0.3725]], "relaxed_in": "r²SCAN", "starting_structure": "a calculated one from the Alexandria database"}, "ground_state": {"method": "r²SCAN", "program": "dft", "energy_above_hull_meV_per_atom": 72, "magnetic_order": "none"}, "notes_on_the_results": {"notes": ["By Löwdin's projections, Sn1's valence shell holds 1.55 s and 3.81 p electrons, of which the p orbital along the axis of Vzz holds 1.22 electrons, and the two across it 1.30 each on average; Sn2's valence shell holds 1.53 s and 3.58 p electrons, of which the p orbital along the axis of Vzz holds 1.18 electrons, and the two across it 1.20 each on average; Sn3's valence shell holds 1.46 s and 3.13 p electrons, of which the p orbital along the axis of Vzz holds 1.12 electrons, and the two across it 1.00 each on average. These counts move charge from anions to cations, so they compare only between sites with like neighbours, and to about 0.03 electron. In our tests an imbalance of under 0.2 electron followed the gradient poorly. In a few test crystals an s electron was worth about +3.6 mm/s of shift, and a p electron −0.4."]}, "run_times": {"this_property": ["r²SCAN single point with electric field gradients, 2 runs (14 atoms): 17 s (240 k-points) and 22 s (450 k-points) on 16 vCPUs (AMD EPYC).", "r²SCAN single point (14 atoms, 240 k-points): 29 s on 16 vCPUs (Intel Xeon).", "Together these used 18 vCPU-minutes."]}}